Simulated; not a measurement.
{"material": "amorphous SiO₂/largely crystalline HfO₂ with an oxide layer of 50% Ga and 50% Po", "family": "dipole layers between amorphous silica and largely crystalline hafnia", "design": {"dopant": "Ga", "codopant": "Po", "share": 50}, "added_cations_1e14_per_cm2": {"Ga": 3.63, "Po": 3.63}, "method": "Learned potentials made this structure. NEP89 quenched the two films, and PET-MAD relaxed them, and then, with every mass set to 25 u, melted the middle of the stack at 5000 K, held it at 3200 K for 4.5 ps, cooled it to 1400 K in 9 ps and then to 100 K, and relaxed it. r²SCAN at 500 eV (PAW, Γ point, dipole correction) then relaxed it for up to 12 steps, towards 0.12 eV/Å. Atoms tagged 0 stayed where the potentials put them, and those tagged 2 moved as one body. The undoped stacks' and crystalline oxides' values were calculated beforehand in the DFT code, with the same PAW files. A threshold shift is the vacuum step of a blank, which is the same stack with a layer of HfO₂, less this stack's.", "check_against_measurements": "This method missed its check: for six elements, differences between mean shifts were 0.32 V off, where 0.25 was allowed and predicting no change gives 0.44. That supports a large change's direction, and not its size. The other quantities are unchecked. No measured shift was compared for Ga. No measured shift was compared for Po.", "limits": "There is no silicon channel, gate metal or fixed charge, and the layer was put at the interface by hand. The potentials have no explicit long-range electrostatics. PET-MAD's energies favour large dipoles more than r²SCAN's do, so it probably exaggerates differences between layers. The slab's free faces can set its gap. The melt's height is fixed by an assumed volume for each oxide, which the added thickness mostly repeats.", "note": "This is one small glass. Its step scatters from glass to glass by 0.6 to 1.2 V, depending on the layer, so only the mean of many is a prediction. A state's shares are as the DFT code divides it among the atoms, and another division would give other shares.", "zero_of_the_shifts": "The blank only adds HfO₂ to HfO₂, which should shift nothing, yet its vacuum step lies 0.26 ± 0.05 V from that of the stack with no layer, for an unknown cause. So the zero of these shifts is unsure by about that much, and those from the blank were mostly more negative than the measured ones.", "threshold_shift_of_all_cells_V": {"mean": -0.516, "standard_error": 0.066, "cells": 127, "mean_from_the_stack_with_no_layer": -0.252}, "r2SCAN": {"vacuum_step_hafnia_less_silica_eV": -0.341, "slab_gap_eV": 2.682, "highest_filled_state_shares": {"Si": 0.0, "O": 0.96, "Hf": 0.04, "Po": 0.0, "Ga": 0.0}, "lowest_empty_state_shares": {"Si": 0.03, "O": 0.45, "Hf": 0.01, "Po": 0.51, "Ga": 0.01}, "threshold_shift_V": -1.68, "largest_force_left_eV_per_angstrom": 0.089, "dopants": {"Ga": {"effective_coordination_number": 4.36, "oxygen_bond_angstrom": 1.899, "share_of_its_oxygens_on_Si": 0.13, "share_of_its_oxygens_on_Hf": 0.6}, "Po": {"effective_coordination_number": 3.72, "oxygen_bond_angstrom": 2.07, "share_of_its_oxygens_on_Si": 0.47, "share_of_its_oxygens_on_Hf": 0.33}}, "Si_O_Si_bridges": 42, "oxygens_on_one_Si": 12, "O_O_bonds": 0}, "structure_from_the_learned_potentials": {"cell_angstrom": [10.5, 10.5, 29.0], "elements": "Si O O Si O O Si O O O O O O O O O O O Si Si O Si O O O O Si Si O O Si O O Si Si O Si O Si Si O O O O Si Si O O O O O O O Si Si O O O Si Si Si O O Si O O O Si O O O Si O Hf Hf O Hf O O O Hf O O Hf O O O O O O Hf Hf Hf O O O O Hf O Hf Hf O O Hf Hf O O Hf O Hf Hf O Hf O Hf O Hf O O O O O Hf O O Hf O O O Hf O O O O O O O O O O O Hf O Hf Po Po O O O O O O Ga O O Po O O O O O O Ga Po Ga Ga", "tags": "1101100101110010011011110110010001000101000001111001001000110110100010101112221221122122211212112222111212211222211211112211221211212112212211121111111111111111111111", "positions_angstrom": [[3.152, 9.413, 11.0], [3.575, 6.483, 9.847], [6.627, 9.704, 5.35], [9.748, 0.798, 11.124], [1.113, 8.986, 18.466], [6.718, 4.893, 7.544], [4.509, 2.993, 8.257], [5.875, 2.954, 9.141], [7.6, 8.615, 7.641], [8.06, 8.729, 15.585], [6.028, 6.414, 11.345], [6.921, 10.185, 9.661], [5.556, 5.339, 5.206], [1.045, 4.351, 5.867], [4.124, 10.046, 9.884], [8.348, 3.036, 8.207], [1.243, 9.675, 5.481], [7.571, 4.835, 9.995], [5.813, 6.361, 16.297], [0.204, 8.68, 6.257], [4.055, 8.212, 11.614], [6.763, 0.25, 11.195], [2.835, 0.092, 12.069], [9.986, 9.913, 10.282], [4.457, 6.346, 7.326], [8.184, 1.024, 11.486], [4.828, 7.233, 10.567], [7.862, 9.688, 6.426], [9.864, 2.401, 6.17], [0.406, 4.662, 10.421], [4.021, 10.445, 8.366], [7.293, 3.114, 5.758], [2.915, 6.08, 5.233], [0.818, 3.18, 9.849], [3.371, 5.82, 8.389], [4.822, 3.277, 6.677], [7.117, 3.914, 8.787], [10.498, 0.797, 12.588], [1.555, 5.878, 6.123], [7.578, 6.253, 10.766], [3.652, 4.265, 8.806], [3.831, 10.454, 5.246], [1.917, 5.953, 7.704], [3.85, 1.557, 8.456], [6.113, 4.17, 6.205], [0.538, 1.772, 13.792], [5.525, 7.962, 9.306], [0.024, 7.227, 9.909], [6.706, 9.376, 12.05], [1.891, 1.73, 6.099], [5.171, 9.845, 7.385], [2.205, 2.66, 10.54], [8.015, 0.734, 6.915], [0.844, 2.901, 6.603], [10.457, 6.097, 11.092], [9.223, 9.119, 5.748], [2.683, 10.059, 7.531], [0.941, 3.118, 8.217], [0.381, 8.758, 9.505], [6.979, 8.648, 9.126], [2.395, 0.167, 6.044], [5.604, 1.273, 11.622], [8.905, 6.084, 11.698], [8.362, 2.306, 6.736], [1.846, 8.971, 10.182], [4.749, 7.971, 5.327], [0.517, 7.113, 5.865], [4.431, 6.442, 5.712], [6.007, 7.036, 17.807], [0.293, 8.938, 7.864], [10.211, 2.084, 10.279], [5.069, 9.499, 5.786], [5.558, 2.286, 14.926], [3.899, 2.101, 19.549], [9.403, 5.544, 18.961], [3.694, 9.088, 21.974], [4.811, 7.34, 22.263], [6.176, 0.337, 23.735], [0.989, 5.882, 18.452], [3.692, 5.593, 21.975], [4.809, 0.338, 22.26], [4.814, 9.93, 14.713], [10.318, 6.639, 15.121], [7.475, 9.082, 23.364], [3.694, 2.09, 21.973], [9.827, 7.263, 20.163], [8.944, 5.586, 21.975], [6.22, 2.082, 21.777], [8.619, 0.332, 23.786], [9.471, 4.716, 17.099], [3.296, 8.653, 15.717], [2.226, 9.087, 23.368], [1.036, 0.198, 17.038], [3.37, 3.84, 23.787], [0.879, 6.534, 12.345], [4.96, 3.754, 20.19], [8.619, 3.831, 23.785], [4.809, 3.841, 22.261], [8.624, 7.334, 23.792], [7.471, 2.082, 23.361], [2.777, 9.256, 19.704], [7.248, 6.066, 15.606], [1.074, 8.886, 15.936], [2.223, 2.089, 23.363], [4.852, 0.987, 16.258], [0.927, 3.839, 23.737], [8.946, 9.082, 21.974], [9.543, 9.084, 19.271], [5.045, 7.55, 15.469], [10.063, 7.334, 22.266], [10.059, 3.834, 22.261], [0.974, 9.077, 21.784], [7.474, 5.583, 23.364], [9.54, 10.202, 17.447], [5.78, 8.877, 18.815], [3.375, 7.341, 23.794], [0.613, 2.146, 19.664], [8.288, 1.972, 16.095], [2.979, 0.184, 16.255], [2.156, 0.783, 19.104], [6.222, 9.08, 21.78], [6.182, 7.334, 23.737], [0.054, 3.414, 16.17], [0.535, 1.066, 15.252], [6.177, 3.837, 23.735], [2.223, 5.589, 23.367], [2.288, 3.346, 19.778], [0.97, 2.082, 21.779], [4.413, 2.21, 17.718], [5.655, 5.588, 19.529], [6.221, 5.584, 21.779], [0.33, 2.096, 17.68], [0.972, 5.583, 21.781], [9.503, 7.378, 17.67], [2.526, 8.127, 13.927], [3.37, 0.34, 23.785], [8.943, 2.081, 21.971], [10.106, 0.385, 20.133], [0.932, 7.333, 23.742], [0.928, 0.339, 23.736], [6.284, 10.386, 17.17], [2.175, 5.525, 19.927], [2.521, 7.408, 20.269], [10.06, 0.333, 22.262], [3.478, 2.032, 12.023], [0.538, 8.04, 13.813], [7.907, 7.6, 9.941], [2.566, 6.913, 16.539], [4.547, 0.119, 20.052], [5.185, 7.449, 20.169], [2.047, 2.289, 13.47], [10.073, 3.056, 14.121], [3.173, 5.172, 16.858], [7.634, 9.173, 19.216], [10.13, 3.911, 20.06], [7.475, 2.275, 14.275], [1.859, 4.079, 16.258], [3.738, 5.408, 18.658], [7.498, 5.223, 19.13], [4.908, 5.046, 16.294], [3.844, 8.958, 18.038], [7.483, 0.234, 14.439], [8.055, 0.015, 16.426], [6.449, 8.844, 14.074], [0.913, 7.401, 17.266], [8.725, 7.011, 16.035]]}, "structure_after_r2SCAN": {"cell_angstrom": [10.5, 10.5, 29.0], "elements": "Si O O Si O O Si O O O O O O O O O O O Si Si O Si O O O O Si Si O O Si O O Si Si O Si O Si Si O O O O Si Si O O O O O O O Si Si O O O Si Si Si O O Si O O O Si O O O Si O Hf Hf O Hf O O O Hf O O Hf O O O O O O Hf Hf Hf O O O O Hf O Hf Hf O O Hf Hf O O Hf O Hf Hf O Hf O Hf O Hf O O O O O Hf O O Hf O O O Hf O O O O O O O O O O O Hf O Hf Po Po O O O O O O Ga O O Po O O O O O O Ga Po Ga Ga", "tags": "1101100101110010011011110110010001000101000001111001001000110110100010101112221221122122211212112222111212211222211211112211221211212112212211121111111111111111111111", "positions_angstrom": [[3.102, 9.357, 10.994], [3.561, 6.479, 9.845], [6.627, 9.704, 5.35], [9.697, 0.656, 11.07], [0.929, 8.485, 18.383], [6.718, 4.893, 7.544], [4.509, 2.993, 8.257], [5.876, 2.955, 9.136], [7.6, 8.615, 7.641], [7.808, 8.257, 15.509], [6.011, 6.399, 11.351], [6.868, 10.167, 9.649], [5.556, 5.339, 5.206], [1.045, 4.351, 5.867], [4.062, 9.995, 9.868], [8.348, 3.036, 8.207], [1.243, 9.675, 5.481], [7.556, 4.825, 10.003], [5.653, 5.901, 16.146], [0.204, 8.68, 6.257], [4.028, 8.175, 11.614], [6.701, 0.173, 11.209], [2.814, 0.028, 12.066], [9.868, 9.778, 10.21], [4.457, 6.346, 7.326], [8.151, 0.917, 11.496], [4.815, 7.22, 10.562], [7.862, 9.688, 6.426], [9.864, 2.401, 6.17], [0.287, 4.539, 10.395], [4.021, 10.445, 8.366], [7.293, 3.114, 5.758], [2.915, 6.08, 5.233], [0.793, 3.084, 9.849], [3.371, 5.82, 8.389], [4.822, 3.277, 6.677], [7.117, 3.914, 8.787], [10.506, 0.528, 12.481], [1.555, 5.878, 6.123], [7.558, 6.245, 10.762], [3.652, 4.265, 8.806], [3.831, 10.454, 5.246], [1.917, 5.953, 7.704], [3.85, 1.557, 8.456], [6.113, 4.17, 6.205], [0.468, 1.449, 13.75], [5.515, 7.933, 9.294], [0.0, 7.12, 9.85], [6.618, 9.282, 12.021], [1.891, 1.73, 6.099], [5.171, 9.845, 7.385], [2.195, 2.636, 10.575], [8.015, 0.734, 6.915], [0.844, 2.901, 6.603], [10.416, 5.993, 11.045], [9.223, 9.119, 5.748], [2.683, 10.059, 7.531], [0.941, 3.118, 8.217], [0.338, 8.666, 9.489], [6.963, 8.637, 9.12], [2.395, 0.167, 6.044], [5.554, 1.218, 11.63], [8.875, 6.075, 11.696], [8.362, 2.306, 6.736], [1.778, 8.908, 10.211], [4.749, 7.971, 5.327], [0.517, 7.113, 5.865], [4.431, 6.442, 5.712], [5.816, 6.548, 17.663], [0.293, 8.938, 7.864], [10.218, 1.929, 10.229], [5.069, 9.499, 5.786], [5.367, 1.846, 14.787], [3.709, 1.602, 19.443], [9.205, 5.06, 18.861], [3.504, 8.569, 21.842], [4.621, 6.82, 22.131], [5.986, -0.183, 23.603], [0.808, 5.392, 18.347], [3.502, 5.074, 21.842], [4.619, -0.181, 22.128], [4.705, 9.512, 14.652], [10.145, 6.273, 14.941], [7.284, 8.563, 23.232], [3.504, 1.571, 21.84], [9.598, 6.76, 20.033], [8.754, 5.066, 21.843], [6.03, 1.563, 21.645], [8.429, -0.187, 23.654], [9.278, 4.34, 16.942], [3.19, 8.198, 15.666], [2.036, 8.567, 23.236], [0.887, -0.245, 16.956], [3.18, 3.321, 23.655], [0.861, 6.374, 12.282], [4.772, 3.243, 20.056], [8.428, 3.312, 23.652], [4.618, 3.322, 22.128], [8.433, 6.815, 23.66], [7.281, 1.562, 23.229], [2.575, 8.731, 19.61], [7.085, 5.585, 15.446], [0.922, 8.442, 15.885], [2.033, 1.569, 23.231], [4.676, 0.568, 16.17], [0.737, 3.32, 23.604], [8.755, 8.563, 21.842], [9.364, 8.588, 19.149], [4.925, 7.106, 15.292], [9.873, 6.815, 22.134], [9.869, 3.314, 22.129], [0.784, 8.558, 21.651], [7.284, 5.064, 23.232], [9.39, 9.746, 17.32], [5.578, 8.402, 18.769], [3.185, 6.822, 23.662], [0.421, 1.649, 19.562], [8.113, 1.596, 16.094], [2.835, -0.274, 16.181], [1.965, 0.29, 18.977], [6.032, 8.561, 21.647], [5.992, 6.815, 23.605], [-0.146, 2.979, 16.117], [0.45, 0.631, 15.142], [5.987, 3.318, 23.603], [2.033, 5.07, 23.234], [2.106, 2.84, 19.693], [0.78, 1.563, 21.647], [4.227, 1.79, 17.621], [5.477, 5.069, 19.39], [6.031, 5.065, 21.646], [0.146, 1.633, 17.582], [0.781, 5.063, 21.649], [9.338, 6.921, 17.544], [2.384, 7.878, 13.85], [3.179, -0.179, 23.653], [8.753, 1.562, 21.839], [9.92, -0.118, 20.001], [0.742, 6.814, 23.61], [0.738, -0.181, 23.604], [6.086, 9.98, 17.08], [2.002, 5.0, 19.808], [2.351, 6.886, 20.156], [9.869, -0.186, 22.129], [3.406, 1.952, 12.091], [0.408, 7.756, 13.794], [7.889, 7.578, 9.924], [2.388, 6.434, 16.386], [4.376, -0.414, 19.908], [5.008, 6.93, 20.037], [1.948, 2.093, 13.492], [9.916, 2.658, 14.079], [3.009, 4.697, 16.724], [7.461, 8.683, 18.978], [9.936, 3.416, 19.919], [7.32, 1.904, 14.295], [1.67, 3.611, 16.178], [3.561, 4.908, 18.518], [7.304, 4.679, 18.953], [4.725, 4.595, 16.099], [3.662, 8.44, 17.919], [7.405, -0.141, 14.41], [7.863, -0.449, 16.384], [6.314, 8.478, 13.97], [0.748, 6.912, 17.168], [8.559, 6.522, 15.916]]}, "run_times": ["melt and quench of 2 cells with the learned potential PET-MAD, 64 runs (166 atoms): 2,006 to 6,921 s each on 4 vCPUs (AMD EPYC, Intel Xeon).", "r²SCAN relaxation, 128 runs (166 atoms): 451 to 1,874 s each on 16 vCPUs (AMD EPYC, Intel Xeon).", "HSE06 single point, 4 runs (166 atoms): 658 to 1,834 s each on 16 vCPUs (AMD EPYC, Intel Xeon)."]}